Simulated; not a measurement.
{"formula": "BaNb2O6", "space_group": "Pbam", "property": "point defect", "of": {"defect": "interstitial H"}, "method": {"name": "DD-RSH-CAM supercell at one k-point, with the atoms held where r²SCAN left them after a search in PBEsol, and corrected for its size", "program": "VASP 6.6.1, with our DFT code for the band gap and the permittivities, and pydefect 0.10.1 for the correction", "known_error": "Hydrogen's levels were 0.13 eV from measured ones on average in eight semiconductors, though in wide gaps it came out deep where a shallow state is also seen."}, "notes": ["Charges from +1 to −1 were calculated, in a supercell of 72 atoms whose images lie 9.9 Å apart. There, at one mean-value k-point, away from Γ, VASP relaxed eleven defect structures with PBEsol, and then, with r²SCAN, the best at each charge that the defect held. A relaxation stops, often at its first step in the second functional, once it is predicted to gain under 4 meV more in the first or 8 meV in the second, and that gain is counted. One that runs out of steps may have up to 50 meV left. The size correction (after Kumagai and Oba) uses a static permittivity of 17 to over 200 by axis.", "VASP then ran DD-RSH-CAM on four of the defect's structures and on the perfect cell, with the atoms held. Those are the states that were stable in r²SCAN or might become so, and the hybrid hasn't tested any other charge. The valence-band top is the perfect cell's highest level, moved by r²SCAN's step from its k-point to the true top, and the gap of 5.1 eV is DD-RSH-CAM's by our DFT code. DD-RSH-CAM's share of exact exchange falls from 100% at short range to 21% at long range, which is the inverse of the crystal's electronic permittivity, and is half way between at 0.3 Å. Where a band edge is made of d levels whose shell isn't full, DD-RSH-CAM's gap can be far too wide: by 1 to 3 eV in the monoxides from MnO to NiO (Liu et al., 2020, J. Phys.: Condens. Matter 32, 015502). In our tests it is 0.7 eV too wide in TiO₂, whose shell is empty, and in LiCoO₂, whose cobalt has no moment, it is 6.5 eV where HSE06 gives 4.2.", "Only its likeliest places were calculated, so a lower one may have been missed. Only the nearest neighbours are listed, so longer bonds may be left out.", "The remaining notes are on the crystal's structure and ground state.", "A measured crystal that otherwise matches it is reported with a distortion to a lower symmetry, which the calculated one lacks.", "In a wide-gap oxide of Ti, V, Nb, Ta, Mo or W, the gap in r²SCAN is typically 0 to 15% below the measured edge of absorption, by our tests."], "caution": "Some of these results are doubtful; see the notes after them.", "structure": {"cell": {"a": 6.13, "b": 10.47, "c": 3.897}, "sites": [["Ba", "2a", 0, 0, 0], ["Nb", "4h", 0.0447, 0.3483, 0.5], ["O", "4g", 0.0925, 0.3483, 0], ["O", "4h", 0.1136, 0.8048, 0.5], ["O", "4h", 0.1955, 0.5397, 0.5]], "relaxed_in": "r²SCAN", "starting_structure": "a measured one from the Crystallography Open Database"}, "values": {"host_band_gap_eV": 5.13, "stable_charges": [1, 0, -1], "transition_levels": [{"charges": "+1/0", "above_valence_band_eV": 4.65, "below_conduction_band_eV": 0.48}, {"charges": "0/-1", "above_valence_band_eV": 4.77, "below_conduction_band_eV": 0.36}]}, "ground_state": {"method": "r²SCAN", "program": "our DFT code", "energy_above_hull_meV_per_atom": 0, "magnetic_order": "none"}, "notes_on_the_results": {"notes": ["As the Fermi level rises through the gap, the defect's charge goes from +1 to 0, then −1. (+1/0) lies 4.65 eV above the valence-band top and 0.48 eV below the conduction-band bottom. (0/−1) lies 4.77 eV above the valence-band top and 0.36 eV below the conduction-band bottom.", "Counting from the valence-band top, the study from r²SCAN's energies, in HSE06's gap of 4.1 eV, has (+1/−1) at 3.73 eV. That puts (+1/−1) 0.35 eV below HSE06's conduction-band bottom.", "At a charge of +1, it has 1 O at 1.01 Å, and one O atom has moved 0.7 Å towards it. At a charge of 0, with one unpaired electron and 63% of the atoms' spin on one Nb, it has 1 O at 1.02 Å, and one O atom has moved 0.8 Å towards it. At a charge of −1, it has 2 Nb at 1.92 to 1.95 Å, 4 O at 2.12 to 2.33 Å and 1 Ba at 2.66 Å.", "At a charge of 0, DD-RSH-CAM leaves a force of 1.1 eV/Å, net of any in the perfect cell, on an atom, so that state might gain up to some tenths of an eV by relaxing.", "The charge 0 is stable by only 0.06 eV, which is within this method's error, so it may not be stable at all.", "The remaining notes are on the crystal's structure and ground state.", "The crystal's relaxation began in space group P2_1/c with 18 atoms in the primitive cell, and ended within 0.03 Å of the higher symmetry of space group Pbam."]}, "run_times": {"this_property": ["Our DFT code, r²SCAN DFPT permittivity and Born charges with their ground state (18 atoms, 36 k-points, 36-point k-mesh for the density and further k-points of its own for the field's response): 19 s on 16 vCPUs (AMD EPYC).", "Our DFT code, RPA@r²SCAN dielectric matrix at one q-point with its ground state (18 atoms, 4 k-points, 1,043 empty bands, 150 eV screening cutoff): 29 s on 16 vCPUs (AMD EPYC).", "Our DFT code, DD-RSH-CAM single point (18 atoms, 30 k-points): 44 s on 16 vCPUs (AMD EPYC).", "Our DFT code, DD-RSH-CAM's screened stand-in single point with band energies (18 atoms, 30 k-points, bands at 3 k-points): 74 s on 16 vCPUs (AMD EPYC).", "Our DFT code, r²SCAN single point (18 atoms, 36 k-points): 12 s on 4 vCPUs (AMD EPYC).", "Our DFT code, r²SCAN single point (18 atoms, 150 k-points): 9 s on 16 vCPUs (AMD EPYC).", "Our DFT code, HSE06 single point with band energies (18 atoms, 30 k-points, bands at 3 k-points): 81 s on 16 vCPUs (Intel Xeon).", "Our DFT code, r²SCAN single point with band energies (18 atoms, 84 k-points, bands at 4 k-points): 15 s on 4 vCPUs (AMD EPYC).", "Our DFT code, r²SCAN DFPT Γ-point phonons, permittivity and Born charges with their ground state (18 atoms, 36 k-points, 36-point k-mesh for the density and further k-points of its own for the field's response): 37 s on 16 vCPUs (AMD EPYC).", "Our DFT code, r²SCAN DFPT Γ-point phonons with their ground state (18 atoms, 150 k-points): 2.1 min on 16 vCPUs (Intel Xeon).", "pydefect, finite-size charge corrections, 17 runs: 2 to 4 s each on 4 vCPUs, summing to 46 s.", "Its runs, timed or not, include those on the perfect crystal, and the semilocal search for the defect's structures."]}}